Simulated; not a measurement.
{"formula": "Pr(OH)3", "space_group": "P6_3/m", "property": "lattice thermal conductivity", "of": {"temperature_K": 600}, "method": {"name": "the phonons' Boltzmann equation with three-phonon, four-phonon and isotope scattering, and wave-like tunnelling between branches, on forces from r²SCAN", "program": "Our DFT code, phono3py 4.13 and FourPhonon 1.3, with our own scripts for the force constants", "known_error": "In our tests near 300 K, some in PBEsol, crystals that were too anharmonic for this method or had imaginary modes came out at 0.3 to 4 times the measured value."}, "notes": ["The crystal is taken as perfectly ordered, and any mixing of its elements on one kind of site, as in a solid solution, would usually lower the conductivity, and greatly if their masses differ widely.", "Wavevectors q are in the reciprocal axes of the conventional cell.", "Our tests of these vibrations against measurement had no crystal with a partly filled 4f shell in the core.", "The remaining notes are on the crystal's structure and ground state.", "Pr is calculated as trivalent, with its 4f electrons held in the core, so their moment and levels are left out. Its PAW file is pslibrary's, regenerated with an added f projector that was set by agreement with VASP.", "Pr's filled 4f level can really lie above the anions' bands, and narrow the gap greatly.", "The gap in r²SCAN is usually too narrow, unless a real 4f level lies inside it."], "caution": "Some of these results are doubtful; see the notes after them.", "structure": {"cell": {"a": 6.494, "c": 3.773}, "sites": [["Pr", "2c", "1/3", "2/3", 0.25], ["O", "6h", 0.3921, 0.0819, 0.25], ["H", "6h", 0.2749, 0.1313, 0.25]], "relaxed_in": "r²SCAN", "starting_structure": "a calculated one from the Materials Project"}, "values": {"conductivity_W_per_m_K": null}, "ground_state": {"method": "r²SCAN", "program": "our DFT code", "energy_above_hull_meV_per_atom": 0, "magnetic_order_without_4f_moments": "none"}, "notes_on_the_results": {"notes": ["The conductivity isn't settled, since at 600 K the calculated widths of its phonons are on average 98.2% of their frequencies, counting none as over 100%, and we trust this perturbation theory only up to 8%. Without four-phonon scattering, whose calculated rates are unsure once they are so high, the mean width would be 12.0%. The fitted force constants give no imaginary phonon.", "The solution itself came to 1.31 W/(m K), as a mean over directions. That and the figures below may be far off, and count as no values. In our tests, crystals that were too anharmonic mostly came out at 0.4 to 0.9 times their measured conductivities, but CuI at 4 times. The force constants were fitted to the forces in 86 randomly displaced supercells, with Born charges found by perturbation theory in our DFT code with r²SCAN.", "By direction, the solution came to 1.90 W/(m K) in the plane of a and b, and 0.13 along c.", "The heat capacity is 3.34 MJ/(m³ K). In displacements as large as classical thermal motion's, the cubic forces are 28% of the harmonic ones. The strongest bonds set that figure, which says little of a loosely held atom. Over all the modes, most of which carry little heat, the phonons' widths are on average 98.2% of their frequencies, and would be 12.0% without four-phonon scattering. Four-phonon collisions make 86% of the scattering of those that carry the heat.", "Half of the heat is carried by phonons below 55 cm⁻¹, and nine tenths below 179, in a spectrum that reaches 3803 and whose widest gap runs from 754 to 3793. Half is carried by free paths of over 0.88 nm, in modes that hold 0.23% of the heat capacity. Half is carried by phonons that are faster than 2.3 km/s, and half by those that live longer than 0.32 ps. These medians follow whichever modes still carry the heat, so more scattering can raise them. Those figures are of the mean over directions. In the worst one, half of the heat is carried by modes that hold 1.8% of the heat capacity, and the carriers' velocities have a median component that way of 2.2 km/s, and their lifetimes a median of 0.01 ps. In the best, those are 0.07%, 2.0 km/s and 0.53 ps.", "By frequency, in steps of 50 cm⁻¹ from zero, the shares of the heat are 42, 30, 14, 5, 2 and 2%, with 4% above 300. By branch, counted from the lowest at each wavevector, the first 6 carry 3, 48, 22, 6, 8 and 4%, and the other 36 together 9%.", "These are the 8 modes with the largest shares of the heat on this mesh of 539 wavevectors, each with its number of equivalent wavevectors, its frequency, speed and lifetime, and their joint share: branch 2 at q = (1/7, 0, 0), ×6, 20 cm⁻¹, 2.3 km/s, 2.9 ps, 24.5%; branch 3 at q = (2/7, 0, 0), ×6, 74 cm⁻¹, 3.8 km/s, 0.53 ps, 8.7%; branch 3 at q = (1/7, 0, 0), ×6, 39 cm⁻¹, 4.4 km/s, 0.20 ps, 6.4%; branch 2 at q = (1/7, 2/7, 0), ×6, 52 cm⁻¹, 2.7 km/s, 0.70 ps, 5.5%; branch 2 at q = (2/7, 1/7, 0), ×6, 55 cm⁻¹, 2.7 km/s, 0.62 ps, 4.8%; branch 2 at q = (2/7, 0, 0), ×6, 37 cm⁻¹, 1.6 km/s, 1.1 ps, 3.3%; branch 2 at q = (1/7, 1/7, 0), ×6, 37 cm⁻¹, 2.7 km/s, 0.34 ps, 3.1%; branch 4 at q = (1/7, 0, 1/11), ×12, 122 cm⁻¹, 1.8 km/s, 0.16 ps, 1.0%. The modes nearest Γ also stand for the longer waves that the mesh misses, so their shares, and those of the lowest frequencies, depend on the mesh. The four-phonon rates are sampled at random, so the lifetime and share of a mode that is scattered mostly that way can be far off.", "It would be 96% higher without four-phonon scattering, the same with one isotope of each element, and the same by relaxation times. Tunnelling between modes gives 97% of it, or 1.3 W/(m K), which is left out of the shares of the heat above. In grains of 100 nm, whose walls scatter every phonon, it is 1.31 W/(m K), or 100% as much. Of the heat in those grains, tunnelling aside, half is carried below 55 cm⁻¹ and nine tenths below 179, and the lowest three branches carry 73%. With the bulk crystal's tunnelling, the conductivity within such a grain is 1.90 W/(m K) along a, 1.90 along b and 0.13 along c. Tunnelling isn't calculated again for the mean values without four-phonon scattering, with one isotope of each element and in grains, but is held at 1.3 W/(m K).", "By the fitted force constants, the lowest optical mode at Γ is 118 cm⁻¹, moving the atoms mostly along c, with 95% of its kinetic energy on Pr; and the lowest mode of the waves that double the cell, at M, is 47 cm⁻¹, moving the atoms mostly perpendicular to c, with 73% of its kinetic energy on Pr and 25% on O.", "At 600 K its phonons are strongly damped. Heat then also shifts their frequencies, which is left out, and can change the value by a third or more. The widths and the four-phonon share may be too high, and the conductivity too low, since the crystal has stiff bonds, with phonons up to 3803 cm⁻¹, and where such bonds swing, as in a molecular ion, this method can overstate four-phonon scattering. The 4f levels of Pr, which scatter phonons and hold heat in a real crystal, are left out. Hydrogen's zero-point motion is large, and its effect on the force constants is left out. In our test, r²SCAN gave LiH 1.5 times its measured conductivity, and NaH 3 times a pressed pellet's.", "A separate calculation of its harmonic spectrum, by frozen waves, found no imaginary mode at its own wavevectors.", "The remaining notes are on the crystal's structure and ground state.", "Learned potentials relaxed some other structures of this formula and put them higher, and DFT didn't calculate them, so one may still be lower."]}, "run_times": {"this_property": ["Drawing of randomly displaced supercells: 3 s on 4 vCPUs (AMD EPYC).", "Our DFT code, r²SCAN single point, 68 runs: from 12 s (42 atoms, 2×2×2 k-mesh) to 22 s (56 atoms, 2×2×2 k-mesh) on 4 vCPUs (AMD EPYC), summing to 19 min.", "Our DFT code, r²SCAN single point, 22 runs: from 9 s (42 atoms, 18 k-points) to 15 s (70 atoms, 8 k-points) on 16 vCPUs (AMD EPYC), summing to 4.3 min.", "Our DFT code, r²SCAN DFPT permittivity and Born charges with their ground state (14 atoms, 96 k-points, 96-point k-mesh for the field's response in a reduced basis, 360-point k-mesh for the sum of the electric susceptibility): 51 s on 16 vCPUs (AMD EPYC).", "phono3py and FourPhonon, phonon Boltzmann transport with three-phonon scattering and randomly sampled four-phonon processes, after a fit of force constants to given forces (14 atoms, 539 three-phonon q-points): 2.2 min on 16 vCPUs (Intel Xeon).", "Together these used 3.2 vCPU-hours."]}}